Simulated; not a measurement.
{"formula": "C7H6BFO3", "space_group": "P-1", "property": "relaxed structure and formation energy", "method": {"name": "r²SCAN+rVV10", "program": "dft", "known_error": "On molecular and organic crystals with hydrogen in our tests, none with a Hubbard U, it put 14 formation energies 0.1 eV per atom below their measured enthalpies, and made volumes 5% too small, on average. Its competing phases and elements may have used any of our builds. Put on one zero, their energies agreed within 0.13 meV per atom in nine of ten, but about one magnetic run in fifty ended in another state."}, "notes": ["The hull is built from a list of measured and predicted phases of these elements, in the same method. Most of those were relaxed by a learned potential and then loosely by DFT, which in a few left the potential's cell as it was.", "The formation energy leaves out zero-point energy, which matters with so much hydrogen.", "The cohesive energy is relative to free atoms, and not to free molecules.", "An organic compound can lie far above the hull and still keep, since its bonds change only over high barriers.", "The groups are judged by their atoms' distances, and leave out bonds to metals.", "A label such as C1 counts that element's sites, in the structure's order.", "The formation energy is relative to graphite, H₂ molecules, α-rhombohedral B, O₂ molecules and F₂ molecules.", "Our list of phases has no other structure of this formula, so none was compared.", "In a crystal of molecules, the gap in r²SCAN+rVV10 was typically 35 to 45% narrower than by G₀W₀ in our tests."], "structure": {"cell": {"a": 6.834, "b": 7.479, "c": 7.966, "alpha": 102.57, "beta": 104.73, "gamma": 113.55}, "sites": [["C", "2i", 0.1552, 0.346, 0.1755], ["C", "2i", 0.1694, 0.273, 0.3205], ["C", "2i", 0.2071, 0.5535, 0.2166], ["C", "2i", 0.2322, 0.3954, 0.5057], ["C", "2i", 0.2372, 0.2885, 0.6386], ["C", "2i", 0.2696, 0.6806, 0.398], ["C", "2i", 0.2842, 0.6083, 0.5458], ["H", "2i", 0.1104, 0.2439, 0.0366], ["H", "2i", 0.1889, 0.1231, 0.5796], ["H", "2i", 0.2027, 0.6183, 0.1074], ["H", "2i", 0.3103, 0.8423, 0.4258], ["H", "2i", 0.393, 0.6072, 0.8888], ["H", "2i", 0.4385, 0.0684, 0.8662], ["B", "2i", 0.3655, 0.7806, 0.7423], ["O", "2i", 0.2913, 0.3645, 0.8071], ["O", "2i", 0.3792, 0.9661, 0.7402], ["O", "2i", 0.4269, 0.7543, 0.9081], ["F", "2i", 0.1234, 0.0722, 0.2793]], "relaxed_in": "r²SCAN+rVV10", "before_relaxation": {"source": "a measured one from the Crystallography Open Database", "space_group": "P-1", "cell": {"a": 7.214, "b": 7.619, "c": 8.101, "alpha": 102.96, "beta": 106.8, "gamma": 111.39}, "sites": [["C", "2i", 0.1592, 0.3492, 0.1784], ["C", "2i", 0.1707, 0.2796, 0.3207], ["C", "2i", 0.211, 0.5501, 0.2187], ["C", "2i", 0.2325, 0.3997, 0.5039], ["C", "2i", 0.2366, 0.2963, 0.6371], ["C", "2i", 0.2716, 0.6759, 0.3976], ["C", "2i", 0.2852, 0.6077, 0.5445], ["H", "2i", 0.115, 0.257, 0.056], ["H", "2i", 0.186, 0.152, 0.581], ["H", "2i", 0.209, 0.609, 0.126], ["H", "2i", 0.308, 0.815, 0.422], ["H", "2i", 0.394, 0.627, 0.89], ["H", "2i", 0.433, 0.049, 0.845], ["B", "2i", 0.3647, 0.7775, 0.7401], ["O", "2i", 0.292, 0.3707, 0.8022], ["O", "2i", 0.3768, 0.9568, 0.7365], ["O", "2i", 0.4249, 0.757, 0.9058], ["F", "2i", 0.1223, 0.0813, 0.2802]]}}, "values": {"formation_energy_eV_per_atom": -0.599, "energy_above_hull_meV_per_atom": 277, "cohesive_energy_eV_per_atom": 5.25, "band_gap_eV": 3.03, "gap_is_direct": false, "least_direct_gap_eV": 3.07, "density_g_per_cm3": 1.66, "volume_Å3_per_atom": 9.35, "magnetic_order": "none", "covalent_groups_of_non_metals_per_formula_unit": {"C7H6BFO3": 1}, "dimensions_of_bonding": 0, "is_polar": false, "nearest_neighbours_Å": {"H–O": 0.98, "C–H": 1.08, "C–O": 1.23, "C–F": 1.35, "B–O": 1.36, "C–C": 1.38}, "neighbours": {"C1, C3 and C6": "1 H at 1.08 Å and 2 C at 1.38 to 1.40 Å (C–C–C 117 to 123°)", "C2": "1 F at 1.35 Å and 2 C at 1.38 and 1.41 Å", "C4": "3 C (1 at 1.41, 1 at 1.43 and 1 at 1.46 Å)", "C5": "1 H at 1.10 Å, 1 O at 1.23 Å and 1 C at 1.46 Å (O–C–C 127°)", "C7": "2 C at 1.40 and 1.43 Å (118° apart) and 1 B at 1.59 Å", "H1, H2, H3 and H4": "1 C at 1.08 to 1.10 Å", "H5 and H6": "1 O at 0.98 to 1.00 Å, facing 1 O at 1.56 to 1.73 Å (O–H···O 165 to 173°)", "B": "2 O at 1.36 Å (119° apart) and 1 C at 1.59 Å", "O1": "1 C at 1.23 Å", "O2 and O3": "1 H at 0.98 to 1.00 Å and 1 B at 1.36 Å", "F": "1 C at 1.35 Å"}, "lowest_mixture_of_other_formulas": [{"formula": "C", "share_of_atoms": 0.361}, {"formula": "H3BO3", "space_group": "P3_2", "share_of_atoms": 0.259, "formation_energy_eV_per_atom": -1.633, "structure_is_from": "the Materials Project"}, {"formula": "H2BOF3·H2O", "space_group": "P2_1/c", "share_of_atoms": 0.185, "formation_energy_eV_per_atom": -1.934, "structure_is_from": "the Materials Project"}, {"formula": "CH4", "space_group": "I-43m", "share_of_atoms": 0.139, "formation_energy_eV_per_atom": -0.258, "structure_is_from": "the Materials Project"}, {"formula": "H2O", "space_group": "R-3", "share_of_atoms": 0.056, "formation_energy_eV_per_atom": -1.067, "structure_is_from": "the Materials Project"}], "energy_above_that_mixture_meV_per_atom": 277}, "measured": ["Measured at an unlisted temperature: a = 7.214 Å, b = 7.619 Å, c = 8.101 Å, α = 102.96°, β = 106.80° and γ = 111.39° (New Journal of Chemistry, 2007; COD 7052072). The relaxed volume is 8.7% smaller. In the measured cell, the relaxed fractional coordinates put every atom but H within 0.08 Å of its measured place, and every H within 0.23 Å. A measured place of H is often rough, above all where it was found with X-rays, which hardly see H and put it too near the atom that it is bonded to.", "Measured: volume 10.24 Å³/atom (293 K, diffraction)."], "notes_on_the_results": {"notes": ["DFT reaches this structure both by itself and after a learned potential has taken the relaxation's first steps. No distortion of lower symmetry was looked for, except any that an order of spins or orbitals brings, so the crystal may be unstable against one.", "Its volume ends 9% smaller than in the measured structure from which it began. The calculation leaves out thermal and zero-point expansion.", "The strongest bonds, judged by their lengths, form separate C₇H₆BO₃F groups, and the shortest contact between those is H–O at 1.73 Å. Between atoms other than H it is O–O at 2.71 Å.", "No moments survive from a start with parallel spins.", "The band gap is indirect, from the zone-boundary point k = (0.5, 0, −0.5) to a point near k = (−0.5, 0.4, 0.18). The least direct gap lies at a point near k = (−0.5, 0.27, 0.33). Here k is in the reciprocal axes of the conventional cell."]}, "run_times": {"relaxation_and_ground_state": ["The learned potential PET-MAD, first guess at the structure, which DFT may not use (36 atoms): 19 s on 4 vCPUs (AMD EPYC).", "r²SCAN+rVV10 single point, 2 runs (36 atoms, 36 k-points, spin-polarised): 8 to 10 s each on 16 vCPUs (AMD EPYC).", "r²SCAN+rVV10 relaxation, 5 runs (36 atoms): from 4 s (36 k-points, 2 steps) to 41 s (120 k-points, 2 steps) on 16 vCPUs, summing to 1.7 min.", "r²SCAN+rVV10 single point with band energies, 2 runs (36 atoms, 36 k-points): 7 s (bands at 60 k-points) and 8 s (bands at 125 k-points) on 16 vCPUs (AMD EPYC).", "Together these used 37 vCPU-minutes."]}}